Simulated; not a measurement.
{"material": "NiAl(110) on W₂C(101) (ζ-Fe₂N structure)", "family": "metal films on conducting carbides and nitrides", "design": {"metal": "NiAl(110)", "substrate": "W2C(101)"}, "interface": "NiAl(110) on W₂C(101) (ζ-Fe₂N structure)", "metal_structure": "caesium chloride", "model": "A clean film on a clean face, at 0 K. It is strained to a common cell with at least six of its atoms to a layer, and never to a smaller one or a multiple of that, even where the two lattices match, so it usually meets the face at many different sites. The work of adhesion is the work to part them, or twice the metal's surface energy if that is less. The contact angle follows from it by the Young–Dupré equation.", "method": "r²SCAN+rVV10 with PAW at 450 eV, in the DFT code. The learned potential PET-MAD searched for the face's reconstruction and the film's placing, and DFT relaxed the lowest that it found, with the ceramic's lower half held and the film's outer layers rigid. There is no dipole correction. The metal's surface energy is for the film's own strain, by r²SCAN+rVV10, with its own PAW datasets and a smooth cutoff centred on 480 eV. The crystal was strained in the plane as the film is, and its planes' spacing was relaxed. A slab of eight such planes, with one cell in the plane and so no room to reconstruct, was relaxed, and counted from that crystal. With no strain that method gives 2.00 J/m², against 2.00 at 450 eV in the DFT code. Each material's crystal, the ceramic's surface energy and an insulator's band edges were calculated once beforehand, and aren't among this design's timed runs. The crystals and edges are from the DFT code, and a surface energy whose method isn't given above is from the DFT code.", "check_against_measurements": {"summary": "The work of adhesion was compared with published wetting, mostly read at second hand (Samsonov 1980, Xiao 1996, Nicholas 1998, Frage 2002, and others). Nearly all is of liquid drops, whose works were divided by 0.78, the median ratio of the liquids' measured tensions to the calculated surface energies. Only six pairs on these crystals were scored, too few for a verdict. Changes between Ag, Cu, Co and Ni on TiN were 0.89 J/m² off, against 1.68 for predicting none. The one change of substrate was 2.7 J/m² off, against a single doubtful angle for Co on ZrN, so the least change is supported only for a change of metal. On TiN and TiC, Ag, Cu, Co and Sn came out 0.5 to 1.2 J/m² too high. Pairs that reacted in the laboratory or were disputed were left out, though some are allowed here, such as Co on TiC. The angle was not scored, and the height is unchecked. Those six are all on the rock salt structure. Two that were found later, Cu on Mo₂C and Ag on Ti₂SnC, were missed by 0.1 and 0.2 J/m². The second was calculated to wet fully, so its value is just twice silver's surface energy. The other structures are unchecked, as are films of Sb, Bi and compounds.", "properties": {"work of adhesion": {"bar": "missed, with an error in a change of 1.30 J/m² where at most 0.45 was allowed, on 4 independent changes where 8 were needed", "least_change_taken_as_resolved": "1.5 J/m²"}}}, "warnings": ["The film is perfectly ordered, and none of its elements is let gather at a face. Its contact angle is only formal."], "caution": "Some of these results are doubtful; see the notes after them.", "work_of_adhesion_J_per_m2": 3.31, "work_to_part_J_per_m2": 3.31, "work_to_part_before_sides_relax_J_per_m2": 4.13, "work_to_part_by_PET_MAD_J_per_m2": 2.72, "given_back_as_sides_relax_J_per_m2": {"film": 0.48, "ceramic": 0.34}, "contact_angle_degrees": 35, "metal_surface_energy_J_per_m2": 1.82, "ceramic_surface_energy_mean_of_both_faces_J_per_m2": 3.32, "first_layer_above_highest_ceramic_atom_angstrom": 1.93, "first_layer_to_nearest_ceramic_atom": {"Al–W": {"least_angstrom": 2.55, "mean_angstrom": 2.69, "film_atoms": 8, "film_atoms_near_the_least": 8, "near_means_within_angstrom": 0.35}, "Al–C": {"least_angstrom": 2.15, "mean_angstrom": 2.83, "film_atoms": 8, "film_atoms_near_the_least": 2, "near_means_within_angstrom": 0.35}, "Ni–W": {"least_angstrom": 2.49, "mean_angstrom": 2.68, "film_atoms": 8, "film_atoms_near_the_least": 7, "near_means_within_angstrom": 0.35}, "Ni–C": {"least_angstrom": 2.05, "mean_angstrom": 2.88, "film_atoms": 8, "film_atoms_near_the_least": 2, "near_means_within_angstrom": 0.35}}, "in_the_top_angstrom_of_a_cell_of_the_bare_face": "2 C and 4 W", "area_angstrom2": 85.1, "film_principal_strains": [-0.0143, -0.0658], "angle_as_laid_between_film_shortest_in_plane_bond_and_face_shortest_repeat_degrees": 21.1, "k_mesh": [3, 3, 1], "crystals": ["W₂C is indexed in Pbcn, with a = 4.710 Å, b = 6.064 Å, c = 5.195 Å, as DFT relaxed it. It started from the Materials Project's entry mp-2034, which PET-MAD relaxed first.", "NiAl is indexed in Pm-3m, with a = 2.857 Å, as DFT relaxed it. It started from the Crystallography Open Database's entry 9008802, which PET-MAD relaxed first."], "structure_relaxed_by_PET_MAD": {"cell_angstrom": [[-7.013, 6.064, 0.0], [-7.013, -6.064, 0.0], [0.0, 0.0, 28.416]], "elements": ["W", "W", "W", "W", "C", "C", "C", "C", "W", "W", "W", "W", "W", "W", "W", "W", "C", "C", "C", "C", "W", "W", "W", "W", "W", "W", "W", "W", "C", "C", "C", "C", "W", "W", "W", "W", "W", "W", "W", "W", "C", "C", "C", "C", "W", "W", "W", "W", "W", "W", "W", "W", "C", "C", "C", "C", "W", "W", "W", "W", "W", "W", "W", "W", "C", "C", "C", "C", "W", "W", "W", "W", "Al", "Al", "Al", "Al", "Al", "Al", "Al", "Al", "Ni", "Ni", "Ni", "Ni", "Ni", "Ni", "Ni", "Ni", "Al", "Al", "Al", "Al", "Al", "Al", "Al", "Al", "Ni", "Ni", "Ni", "Ni", "Ni", "Ni", "Ni", "Ni", "Al", "Al", "Al", "Al", "Al", "Al", "Al", "Al", "Ni", "Ni", "Ni", "Ni", "Ni", "Ni", "Ni", "Ni", "Al", "Al", "Al", "Al", "Al", "Al", "Al", "Al", "Ni", "Ni", "Ni", "Ni", "Ni", "Ni", "Ni", "Ni"], "positions_angstrom": [[-6.372, 2.267, 5.741], [-6.372, -3.797, 5.741], [-6.339, 5.299, 5.764], [-6.339, -0.765, 5.764], [-8.369, -0.767, 5.712], [-1.356, -0.767, 5.712], [-4.879, 3.778, 5.5], [-4.879, -2.286, 5.5], [-10.357, -0.906, 6.175], [-3.344, -0.906, 6.175], [-3.362, 2.391, 6.168], [-10.374, 2.391, 6.168], [-8.213, -2.298, 7.194], [-8.213, 3.766, 7.194], [-1.197, 0.742, 7.227], [-8.21, 0.742, 7.227], [-3.292, 0.749, 7.456], [-10.305, 0.749, 7.456], [-8.389, 2.243, 5.686], [-8.389, -3.821, 5.686], [-5.376, 0.762, 7.699], [-12.389, 0.762, 7.699], [-5.358, 3.75, 7.8], [-5.358, -2.315, 7.8], [-3.115, 2.262, 8.934], [-10.128, 2.262, 8.934], [-10.125, -0.756, 8.939], [-3.112, -0.756, 8.939], [-8.67, -2.296, 9.224], [-8.67, 3.768, 9.224], [-12.188, -0.734, 9.216], [-5.175, -0.734, 9.216], [-7.24, -0.745, 9.477], [-7.24, 5.319, 9.477], [-7.198, -3.777, 9.523], [-7.198, 2.287, 9.523], [-5.064, 3.768, 10.65], [-5.043, -2.308, 10.661], [-4.998, 0.722, 10.73], [-12.003, 0.736, 10.726], [-7.097, -5.323, 10.938], [-7.102, 0.73, 10.961], [-3.601, 2.298, 11.016], [-10.601, 2.28, 11.035], [-2.178, 0.757, 11.244], [-9.194, 0.732, 11.274], [-9.129, -2.28, 11.285], [-9.132, 3.771, 11.282], [-7.026, 2.279, 12.394], [-6.953, -3.778, 12.371], [-6.957, 5.324, 12.422], [-6.929, -0.741, 12.491], [-9.014, -0.751, 12.786], [-2.019, -0.734, 12.746], [-5.544, 3.778, 12.693], [-5.485, -2.296, 12.735], [-11.112, -0.752, 13.015], [-4.105, -0.714, 12.926], [-4.017, 2.351, 13.069], [-11.013, 2.279, 13.12], [-8.8, -2.385, 14.094], [-8.889, 3.736, 14.115], [-1.9, 0.834, 14.179], [-8.925, 0.752, 14.263], [-7.37, -3.86, 14.505], [-7.523, 2.226, 14.685], [-3.91, 0.774, 14.463], [-10.905, 0.735, 14.663], [-5.918, 0.831, 14.515], [-12.931, 0.674, 14.542], [-6.16, 3.812, 14.646], [-6.041, -2.305, 14.73], [-4.986, -4.065, 16.678], [-8.387, -1.015, 16.436], [-9.347, 2.729, 16.698], [-5.834, -0.357, 16.838], [-6.794, 3.522, 17.087], [-3.274, 0.459, 16.511], [-10.923, -1.816, 15.897], [-7.575, -4.837, 16.655], [-12.79, -0.437, 16.837], [-9.357, -3.315, 16.81], [-10.266, 0.443, 16.661], [-6.759, -2.563, 17.108], [-7.529, 1.26, 16.615], [-4.091, -1.872, 16.79], [-5.021, 2.087, 16.777], [-1.397, -1.023, 16.311], [-11.54, 0.078, 18.823], [-8.11, -2.964, 18.916], [-8.915, 0.795, 18.738], [-5.362, -2.187, 18.904], [-6.279, 1.555, 18.835], [-2.726, -1.433, 18.729], [-10.688, -3.699, 18.787], [-14.194, -0.661, 18.84], [-6.304, -4.472, 18.82], [-9.819, -1.422, 18.558], [-10.656, 2.335, 18.782], [-7.182, -0.705, 18.854], [-8.079, 3.032, 18.927], [-4.474, 0.083, 18.773], [-12.418, -2.18, 18.931], [-8.928, -5.224, 18.752], [-4.976, -4.099, 20.896], [-8.483, -1.067, 20.896], [-9.359, 2.723, 20.896], [-5.853, -0.309, 20.896], [-6.73, 3.482, 20.896], [-3.223, 0.449, 20.896], [-11.112, -1.825, 20.896], [-7.606, -4.857, 20.896], [-12.866, -0.309, 20.896], [-9.359, -3.341, 20.896], [-10.236, 0.449, 20.896], [-6.73, -2.583, 20.896], [-7.606, 1.207, 20.896], [-4.1, -1.825, 20.896], [-4.976, 1.965, 20.896], [-1.47, -1.067, 20.896], [-11.551, 0.07, 22.916], [-8.044, -2.962, 22.916], [-8.921, 0.828, 22.916], [-5.415, -2.204, 22.916], [-6.291, 1.586, 22.916], [-2.785, -1.446, 22.916], [-10.674, -3.72, 22.916], [-14.18, -0.688, 22.916], [-6.291, -4.478, 22.916], [-9.798, -1.446, 22.916], [-10.674, 2.344, 22.916], [-7.168, -0.688, 22.916], [-8.044, 3.102, 22.916], [-4.538, 0.07, 22.916], [-12.427, -2.204, 22.916], [-8.921, -5.236, 22.916]]}, "structure_relaxed_by_DFT": {"cell_angstrom": [[-7.013, 6.064, 0.0], [-7.013, -6.064, 0.0], [0.0, 0.0, 28.416]], "elements": ["W", "W", "W", "W", "C", "C", "C", "C", "W", "W", "W", "W", "W", "W", "W", "W", "C", "C", "C", "C", "W", "W", "W", "W", "W", "W", "W", "W", "C", "C", "C", "C", "W", "W", "W", "W", "W", "W", "W", "W", "C", "C", "C", "C", "W", "W", "W", "W", "W", "W", "W", "W", "C", "C", "C", "C", "W", "W", "W", "W", "W", "W", "W", "W", "C", "C", "C", "C", "W", "W", "W", "W", "Al", "Al", "Al", "Al", "Al", "Al", "Al", "Al", "Ni", "Ni", "Ni", "Ni", "Ni", "Ni", "Ni", "Ni", "Al", "Al", "Al", "Al", "Al", "Al", "Al", "Al", "Ni", "Ni", "Ni", "Ni", "Ni", "Ni", "Ni", "Ni", "Al", "Al", "Al", "Al", "Al", "Al", "Al", "Al", "Ni", "Ni", "Ni", "Ni", "Ni", "Ni", "Ni", "Ni", "Al", "Al", "Al", "Al", "Al", "Al", "Al", "Al", "Ni", "Ni", "Ni", "Ni", "Ni", "Ni", "Ni", "Ni"], "positions_angstrom": [[-6.372, 2.267, 5.741], [-6.372, -3.797, 5.741], [-6.339, 5.299, 5.764], [-6.339, -0.765, 5.764], [-8.369, -0.767, 5.712], [-1.356, -0.767, 5.712], [-4.879, 3.778, 5.5], [-4.879, -2.286, 5.5], [-10.357, -0.906, 6.175], [-3.344, -0.906, 6.175], [-3.362, 2.391, 6.168], [-10.374, 2.391, 6.168], [-8.213, -2.298, 7.194], [-8.213, 3.766, 7.194], [-1.197, 0.742, 7.227], [-8.21, 0.742, 7.227], [-3.292, 0.749, 7.456], [-10.305, 0.749, 7.456], [-8.389, 2.243, 5.686], [-8.389, -3.821, 5.686], [-5.376, 0.762, 7.699], [-12.389, 0.762, 7.699], [-5.358, 3.75, 7.8], [-5.358, -2.315, 7.8], [-3.115, 2.262, 8.934], [-10.128, 2.262, 8.934], [-10.125, -0.756, 8.939], [-3.112, -0.756, 8.939], [-8.67, -2.296, 9.224], [-8.67, 3.768, 9.224], [-12.188, -0.734, 9.216], [-5.175, -0.734, 9.216], [-7.24, -0.745, 9.477], [-7.24, 5.319, 9.477], [-7.198, -3.777, 9.523], [-7.198, 2.287, 9.523], [-5.049, 3.748, 10.643], [-5.03, -2.311, 10.65], [-4.987, 0.729, 10.732], [-11.994, 0.719, 10.73], [-7.081, -5.314, 10.934], [-7.087, 0.74, 10.95], [-3.582, 2.295, 11.043], [-10.594, 2.274, 11.043], [-2.161, 0.756, 11.236], [-9.177, 0.74, 11.267], [-9.125, -2.27, 11.282], [-9.141, 3.787, 11.27], [-7.032, 2.293, 12.391], [-6.975, -3.752, 12.358], [-6.955, 5.34, 12.416], [-6.926, -0.734, 12.46], [-9.001, -0.744, 12.765], [-2.002, -0.722, 12.731], [-5.544, 3.788, 12.663], [-5.5, -2.281, 12.696], [-11.103, -0.719, 12.947], [-4.09, -0.706, 12.902], [-4.002, 2.396, 13.094], [-11.012, 2.335, 13.101], [-8.8, -2.374, 14.094], [-8.872, 3.738, 14.082], [-1.891, 0.813, 14.171], [-8.907, 0.751, 14.226], [-7.356, -3.858, 14.488], [-7.489, 2.219, 14.636], [-3.885, 0.739, 14.46], [-10.881, 0.712, 14.59], [-5.899, 0.802, 14.473], [-12.907, 0.663, 14.507], [-6.142, 3.791, 14.623], [-6.001, -2.321, 14.704], [-5.01, -4.056, 16.708], [-8.408, -0.998, 16.406], [-9.37, 2.731, 16.673], [-5.848, -0.353, 16.8], [-6.83, 3.534, 17.067], [-3.268, 0.466, 16.506], [-10.952, -1.889, 15.984], [-7.566, -4.852, 16.649], [-12.8, -0.431, 16.792], [-9.327, -3.346, 16.775], [-10.322, 0.437, 16.543], [-6.785, -2.555, 17.06], [-7.526, 1.283, 16.55], [-4.104, -1.863, 16.728], [-5.059, 2.078, 16.767], [-1.379, -1.012, 16.202], [-11.556, 0.1, 18.779], [-8.139, -2.933, 18.88], [-8.944, 0.786, 18.669], [-5.37, -2.167, 18.856], [-6.298, 1.559, 18.802], [-2.73, -1.42, 18.677], [-10.697, -3.686, 18.747], [-14.211, -0.652, 18.8], [-6.328, -4.444, 18.803], [-9.87, -1.418, 18.443], [-10.666, 2.349, 18.78], [-7.199, -0.697, 18.812], [-8.103, 3.016, 18.91], [-4.482, 0.096, 18.728], [-12.429, -2.168, 18.887], [-8.936, -5.202, 18.741], [-4.994, -4.08, 20.866], [-8.5, -1.048, 20.866], [-9.377, 2.743, 20.866], [-5.871, -0.29, 20.866], [-6.747, 3.501, 20.866], [-3.241, 0.468, 20.866], [-11.13, -1.806, 20.866], [-7.624, -4.838, 20.866], [-12.883, -0.29, 20.866], [-9.377, -3.322, 20.866], [-10.254, 0.468, 20.866], [-6.747, -2.564, 20.866], [-7.624, 1.226, 20.866], [-4.117, -1.806, 20.866], [-4.994, 1.984, 20.866], [-1.488, -1.048, 20.866], [-11.568, 0.089, 22.886], [-8.062, -2.943, 22.886], [-8.939, 0.848, 22.886], [-5.432, -2.185, 22.886], [-6.309, 1.606, 22.886], [-2.803, -1.427, 22.886], [-10.692, -3.701, 22.886], [-14.198, -0.669, 22.886], [-6.309, -4.459, 22.886], [-9.815, -1.427, 22.886], [-10.692, 2.364, 22.886], [-7.185, -0.669, 22.886], [-8.062, 3.122, 22.886], [-4.556, 0.09, 22.886], [-12.445, -2.185, 22.886], [-8.939, -5.217, 22.886]]}, "notes_on_the_results": {"warnings": ["To fit the cell, the film's area is reduced by over 5%. The metal's surface energy is that strained film's. The comparison with measurements used unstrained ones, so it doesn't test this one.", "The work to part, the contact angle and any cap on the work of adhesion are the strained film's too. A thick film or a drop would shed the strain, and its values would need a less strained cell."]}, "run_times": ["search of a film's placings with PET-MAD (136 atoms): 203 s on 16 vCPUs (AMD EPYC).", "r²SCAN+rVV10 relaxation of a slab, 5 runs (64 to 136 atoms): 56 to 513 s each on 16 vCPUs (AMD EPYC).", "r²SCAN+rVV10 relaxation of a metal's crystal and slab, 2 runs (16 atoms): 19 to 80 s each on 16 vCPUs (AMD EPYC, Intel Xeon)."]}